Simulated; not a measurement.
{"formula": "BaMnGe2S6", "space_group": "C2/c", "property": "band gap and magnetic moments under pressure", "method": {"name": "r²SCAN, from cells of slightly less and more volume with the shape and atoms relaxed, at 0 K", "program": "dft", "known_error": "In our tests of r²SCAN on nine mostly stiff crystals without moments, the gap's dE/d ln V was on average 1.0 eV from the measured one and its dE/dP 7 meV per GPa, though a soft crystal's error per GPa can be many times that, and those tests say nothing of a magnet's slopes."}, "notes": ["The remaining notes are on the crystal's structure and ground state.", "r²SCAN can choose the wrong magnetic order, or give one to a crystal that really has none."], "caution": "Some of these results are doubtful; see the notes after them.", "structure": {"cell": {"a": 12.647, "b": 11.496, "c": 6.842, "beta": 108.01}, "sites": [["Ba", "4e", 0, 0.1956, 0.25], ["Mn", "4e", 0, 0.608, 0.25], ["Ge", "8f", 0.2174, 0.0929, 0.7749], ["S", "8f", 0.1026, 0.4297, 0.129], ["S", "8f", 0.1311, 0.0285, 0.0011], ["S", "8f", 0.1573, 0.2688, 0.6886]], "relaxed_in": "r²SCAN", "starting_structure": "a calculated one from the Alexandria database"}, "values": {"gap_slope_with_pressure_meV_per_GPa": -2.7, "gap_slope_with_log_volume_eV": 0.13, "least_direct_gap_slope_with_log_volume_eV": -0.31, "log_moment_slope_with_log_volume": 0.1, "hydrostatic_bulk_modulus_GPa": 46.4}, "ground_state": {"method": "r²SCAN", "program": "dft", "energy_above_hull_meV_per_atom": 48, "band_gap_eV": 1.42, "magnetic_order": "antiferromagnetic"}, "notes_on_the_results": {"notes": ["With 2% less and more volume (steps of 0.02 in ln V), and the shape and atoms relaxed, in the same magnetic order, the pressure changes by +0.97 and −0.89 GPa, which is a bulk modulus of 46.4 GPa. Each 1% of volume changes a by 0.33%, b by 0.37% and c by 0.32%, and the angles too.", "The r²SCAN gap changes by −3 meV when squeezed and by +2 meV when stretched, so dE/d ln V is 0.13 eV and dE/dP is −2.7 meV per GPa.", "The least direct gap changes by +6 meV when squeezed and by −6 meV when stretched, so its dE/d ln V is −0.31 eV and its dE/dP is 6.7 meV per GPa.", "The integral of the spin density's size, which is 0.49 μB per atom, changes by −0.20% when squeezed and by +0.19% when stretched, so d ln m/d ln V is 0.10.", "A slope of under 1 eV in the volume is within the method's error, so even its sign is unsure.", "The remaining notes are on the crystal's structure and ground state.", "Without a U, the gap in r²SCAN of a compound with moments on an open d shell can be several times too narrow."]}, "run_times": {"this_property": ["r²SCAN relaxation in a fixed cell, 7 runs (40 atoms, 54 k-points, spin-polarised): from 66 s (3 steps) to 2.2 min (7 steps) on 16 vCPUs (AMD EPYC), summing to 11 min.", "r²SCAN single point with band energies, 3 runs (40 atoms, 54 k-points, bands at 22 k-points, spin-polarised): 52 to 72 s each on 16 vCPUs (AMD EPYC), summing to 3.1 min.", "Together these used 3.7 vCPU-hours."]}}